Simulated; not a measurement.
{"formula": "Co3FeS4", "space_group": "P-43m", "property": "magnetic ground state among collinear orders", "method": {"name": "r²SCAN", "program": "dft", "known_error": "On metals of V to Ni other than oxides and halides in our tests, it told rightly whether a magnet has a net moment or is an antiferromagnet in 82 of 96, made strong magnets' net moments 14% too large on average, and gave moments to 13 of 22 that have no magnetic order. Its competing phases and elements may have used any of our builds. Put on one zero, their energies agreed within 0.13 meV per atom in nine of ten, but about one magnetic run in fifty ended in another state."}, "notes": ["The moments are spins alone, and a site's is that within a sphere whose radius is about 0.4 of its atom's shortest bond.", "Without a U, r²SCAN can turn an insulating sulfide or selenide with moments into a metal, as r²SCAN did GaV₄S₈ in our tests, though most such metals had no gap in HSE06 either.", "r²SCAN can give a metal moments that are too large, or that the real one lacks, and can choose the wrong order."], "caution": "Some of these results are doubtful; see the notes after them.", "values": {"magnetic_order": "ferrimagnetic", "kind_of_order_is_decided_in_this_method": true, "net_moment_μB_per_formula_unit": 3.0, "magnetisation_T": 0.24, "site_moments_μB": {"Co": 1.84, "Fe": -2.89}, "spin_polarisation_at_fermi_level_percent": -100, "whole_band_gap_of_the_insulating_spin_eV": 1.06, "list_of_orders": [{"order": "the ground state's order (spins opposed in all of the Co–Fe pairs at 2.63 Å and none of the Co–Co pairs at 3.72 Å)", "energy_meV_per_magnetic_atom": 0}, {"order": "spins opposed in 2/3 of the Co–Fe pairs at 2.63 Å and 2/3 of the Co–Co pairs at 3.72 Å", "energy_meV_per_magnetic_atom": 23}, {"order": "spins opposed in 5/6 of the Co–Fe pairs at 2.63 Å and 1/3 of the Co–Co pairs at 3.72 Å", "energy_meV_per_magnetic_atom": 37}]}, "structure": {"cell": {"a": 5.256}, "sites": [["Co", "3c", 0, 0.5, 0.5], ["Fe", "1b", 0.5, 0.5, 0.5], ["S", "4e", 0.2546, 0.2546, 0.2546]], "relaxed_in": "r²SCAN", "starting_structure": "a calculated one from the Alexandria database"}, "ground_state": {"method": "r²SCAN", "program": "dft", "energy_above_hull_meV_per_atom": 77}, "notes_on_the_results": {"notes": ["By their coarse meshes of k-points, the list's energies can be several meV off.", "The polarisation is averaged over about 0.1 eV, and is negative since it favours the minority spin.", "Spins are opposed in all of the Co–Fe pairs at 2.63 Å and in none of the Co–Co pairs at 3.72 Å.", "This is the lowest state found from nine collinear starts. The list's distances and energies, per Co or Fe atom, are from rougher runs with fewer k-points, on the structure relaxed from parallel spins. Some spins of a parallel start turned over by themselves, so there is no relaxed parallel state to compare with. The list leaves out further states, from +83 up.", "It is a half-metal, with its gap in the majority spin."]}}